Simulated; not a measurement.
{"formula": "ZrNi8Au3", "space_group": "R3m", "property": "Mössbauer parameters", "of": {"nucleus": "197Au"}, "method": {"name": "r²SCAN", "program": "dft", "known_error": "Those of linear gold(I) were 11 to 38% too small, and those of square-planar gold(III) up to 1.9 mm/s off, most of all where the measured one is near zero. These runs use the DFT code's usual PAW data, as the ground state did."}, "notes": ["The hyperfine field rests on the calculated magnetic order, leaves out its orbital and dipolar parts, which can be as large, and isn't given as a value. It has hardly been tested at this nucleus, and may be several times off.", "Spin–orbit coupling is left out, which can move the gradients at and beside Au. In our tests it moved some heavy elements' by next to nothing, and Bi's in Bi₂Se₃ by over half.", "The gradients are those of the magnetic state, whose order, uneven filling of the orbitals or slight distortion can give a site a gradient or an asymmetry that the structure's symmetry forbids.", "The remaining notes are on the crystal's structure and ground state.", "r²SCAN can give a metal moments that are too large, or that the real one lacks, and can choose the wrong order."], "values": {"sites": {"Au1": {"isomer_shift_mm_per_s": null, "quadrupole_splitting_mm_per_s": -0.19, "Vzz_1e21_V_per_m2": -1.75, "asymmetry": 0, "Vzz_axis": "along c (towards a neighbouring Au)", "contact_hyperfine_field_T": null}, "Au2": {"isomer_shift_mm_per_s": null, "quadrupole_splitting_mm_per_s": 0.12, "Vzz_1e21_V_per_m2": 1.09, "asymmetry": 0, "Vzz_axis": "along c (towards a neighbouring Au)", "contact_hyperfine_field_T": null}, "Au3": {"isomer_shift_mm_per_s": null, "quadrupole_splitting_mm_per_s": 0.53, "Vzz_1e21_V_per_m2": 5.02, "asymmetry": 0, "Vzz_axis": "along c (towards a neighbouring Zr)", "contact_hyperfine_field_T": null}}}, "structure": {"cell": {"a": 4.789, "c": 23.363}, "sites": [["Zr", "3a", 0, 0, 0], ["Ni", "3a", 0, 0, 0.1871], ["Ni", "3a", 0, 0, 0.6876], ["Ni", "9b", 0.1667, 0.8333, 0.2705], ["Ni", "9b", 0.1663, 0.8337, 0.7706], ["Au", "3a", 0, 0, 0.3746], ["Au", "3a", 0, 0, 0.5005], ["Au", "3a", 0, 0, 0.875]], "relaxed_in": "r²SCAN", "starting_structure": "a calculated one from the Alexandria database"}, "ground_state": {"method": "r²SCAN", "program": "dft", "energy_above_hull_meV_per_atom": 95, "magnetic_order": "ferromagnetic"}, "notes_on_the_results": {"notes": ["The parameters are for atoms at rest. Velocities are for the γ ray of 77.3 keV. The splitting has the sign of eQVzz, for the ground level's tabulated quadrupole moment Q of +547 mb (Stone, IAEA, INDC(NDS)-0833, 2021). A site's number counts its element's sites in the structure's order.", "At Au1 the isomer shift comes out as +1.81 mm/s.", "At Au1 the calculation gives a contact hyperfine field of +25.7 T, counted as positive along the crystal's net spin moment.", "At Au2 the isomer shift comes out as −0.03 mm/s.", "At Au2 the calculation gives a contact hyperfine field of −3.3 T, counted as positive along the crystal's net spin moment.", "At Au3 the isomer shift comes out as +1.23 mm/s.", "At Au3 the calculation gives a contact hyperfine field of +34.1 T, counted as positive along the crystal's net spin moment.", "By Löwdin's projections in the DFT code, Au1's d orbitals hold 9.62 electrons, and dxy + dx²−y² − (dxz + dyz)/2 − dz² is −0.02, with z along the axis of Vzz; Au2's d orbitals hold 9.70 electrons, and dxy + dx²−y² − (dxz + dyz)/2 − dz² is 0.00, with z along the axis of Vzz; Au3's d orbitals hold 9.69 electrons, and dxy + dx²−y² − (dxz + dyz)/2 − dz² is +0.03, with z along the axis of Vzz. These counts move charge from anions to cations, so they compare only between sites with like neighbours, and to about 0.03 electron. A positive imbalance makes Vzz more positive, but uneven p orbitals, which aren't counted, often outweigh it.", "The isomer shift is against a source in Pt, from the density at the nucleus by a straight line that is fitted to the measured shifts of 12 sites. It misses those by nearly a fifth of their range, so the shift isn't given as a value."]}, "run_times": {"this_property": ["r²SCAN single point with electric field gradients (12 atoms, 1,323 k-points, spin-polarised): 9.8 min on 4 vCPUs (Intel Xeon).", "r²SCAN single point with electric field gradients on a coarser k-mesh as a check (12 atoms, 784 k-points, spin-polarised): 7.1 min on 4 vCPUs (Intel Xeon).", "r²SCAN single point (12 atoms, 784 k-points, spin-polarised): 2.3 min on 16 vCPUs (Intel Xeon).", "Together these used 1.7 vCPU-hours."]}}